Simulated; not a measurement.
{"formula": "Sc2VInN", "space_group": "P4/mmm", "property": "plasma frequency and Fermi velocity", "method": {"name": "r²SCAN", "program": "The DFT code and BoltzTraP2 26.3.1", "known_error": "In our tests on 28 metals, its plasma frequencies missed the measured ones by 13% in the median and were mostly too high, most of all in the magnets Fe and FeSn, at 1.7 and 2.6 times the measured."}, "notes": ["BoltzTraP2 interpolated the bands from 126 irreducible k-points. The sums over the Fermi surface are at 300 K, without spin–orbit coupling. The plasma frequency is Drude's, unscreened. All electrons are taken to have one mean free path λ, which isn't calculated. Correlations that make electrons heavier are left out.", "These are the figures of the magnetic order that is given, and can change much with that order.", "The remaining notes are on the crystal's structure and ground state.", "r²SCAN can give a metal moments that are too large, or that the real one lacks, and can choose the wrong order."], "values": {"plasma_frequency_eV": 2.34, "rms_fermi_velocity_1e5_m_per_s": 3.1, "resistivity_times_mean_free_path_1e-16_ohm_m2": 28.7, "lowest_plasma_frequency_eV": 2.32, "highest_plasma_frequency_eV": 2.39, "resistivity_times_mean_free_path_along_best_axis_1e-16_ohm_m2": 25.7, "resistivity_times_mean_free_path_along_worst_axis_1e-16_ohm_m2": 30.5}, "structure": {"cell": {"a": 4.432, "c": 4.167}, "sites": [["Sc", "2e", 0, 0.5, 0.5], ["V", "1a", 0, 0, 0], ["In", "1c", 0.5, 0.5, 0], ["N", "1b", 0, 0, 0.5]], "relaxed_in": "r²SCAN", "starting_structure": "a calculated one from the Alexandria database"}, "ground_state": {"method": "r²SCAN", "program": "dft", "energy_above_hull_meV_per_atom": 38, "magnetic_order": "antiferromagnetic"}, "notes_on_the_results": {"notes": ["The plasma frequency is 2.32 eV in the ab plane and 2.39 along c, with a root mean square of 2.34. On their own k-mesh, these sums have 0.36 states per eV and atom at the Fermi level.", "The resistivity times λ is 30.5 × 10⁻¹⁶ Ω m² in the ab plane and 25.7 along c, with a harmonic mean of 28.7."]}, "run_times": {"this_property": ["r²SCAN single point with band energies, 3 runs (10 atoms, 512 k-points, spin-polarised): from 9 s (bands at 56 k-points) to 26 s (bands at 320 k-points) on 16 vCPUs, summing to 46 s.", "BoltzTraP2, band interpolation and Boltzmann transport, 2 runs (10 atoms, 6 bands): 3 s (56 irreducible k-points) and 3 s (126 irreducible k-points) on 4 vCPUs (AMD EPYC).", "Together these used 13 vCPU-minutes."]}}